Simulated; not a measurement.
{"series": "infrared bands: elimination from an adsorbed fragment, as the reaction changes (crystal: Si; face: (110); cover of the other sites: H; site: two bonded surface atoms; site's atoms: Ge and Ge)", "what_changes": "the reaction", "about": "These values are gathered from the members' own records, and the series may have further members that aren't given here. A pair of members is compared in the methods that have both. The methods disagree on it if two put it in opposite orders, each by more than any stated margin, and it's otherwise too close to tell if one is within that margin. Signs are counted likewise. A percentage is null where the mean size is within the margin. Agreement between methods doesn't show that they're right.", "quantities": [{"quantity": "the harmonic wavenumber of the mean M–H stretch of MH, after the step, in cm⁻¹", "methods_and_checks": ["Plane-wave PAW DFT on slabs in VASP 6.6.1, with each method's force constants at its own minimum, for the atoms around the named group alone. In the quantity's name, M stands for an added group's central atom, A for one of the face's own atoms other than C, N, O or a chalcogen, and Hal for a halogen. A mean is over r²SCAN+rVV10's modes of that motion, by our code's assignment, whatever their phase or intensity, so neither it nor a highest mode need be where a member's band peaks. The other methods' modes are matched to those. Anharmonicity, which these values lack, lowers a stretch of H by about 4%, or more if it's hydrogen-bonded. Against 31 measured bands of groups on semiconductors, r²SCAN+rVV10's wavenumbers (with anharmonicity for stretches of H, and otherwise harmonic) are a median 0.6% off, or 12 cm⁻¹, with 12 too high. 30 are within 6%, and the worst is 7% off. Of 23 differences of 20 cm⁻¹ or more between like bands, 23 have the right sign, and their median error is 30%. That passed our marks, which were a median of 2.5%, nine in ten within 6%, four signs in five, and differences to 50%."], "members": [{"member": "GeH₃* → GeH* + H₂(g), at two bonded surface atoms (Ge–GeH₃ and Ge–H)", "note": "Here it's the mean Ge–H stretch of GeH on two Ge. Its own record lists a doubt.", "r²SCAN+rVV10": 1921.0, "rev-vdW-DF2": 1826.0, "PBEsol": 1839.0}, {"member": "SiH₂Cl* → SiH* + HCl(g), at two bonded surface atoms (Ge–SiH₂Cl and Ge–H)", "note": "Here it's the mean Si–H stretch of SiH on Ge.", "r²SCAN+rVV10": 2021.0, "rev-vdW-DF2": 1937.0, "PBEsol": 1933.0}, {"member": "SiH₃* → SiH* + H₂(g), at two bonded surface atoms (Ge–SiH₃ and Ge–H)", "note": "Here it's the mean Si–H stretch of SiH on Ge.", "r²SCAN+rVV10": 2020.0, "rev-vdW-DF2": 1938.0, "PBEsol": 1935.0}], "agreement": {"margin": 10.0, "all methods": {"on_each_member's_sign": {"agree": 3, "disagree": 0}, "on_each_pair's_order": {"agree": 2, "disagree": 0, "too_close_to_tell": 1}}, "rev-vdW-DF2 against r²SCAN+rVV10": {"on_each_member's_sign": {"agree": 3, "disagree": 0}, "on_each_pair's_order": {"agree": 2, "disagree": 0, "too_close_to_tell": 1}, "mean_difference": -87.0, "mean_absolute_difference_as_percent_of_the_mean_size": 4.4, "mean_absolute_difference_in_changes_between_members_as_percent_of_their_mean_size": 13.0}, "PBEsol against r²SCAN+rVV10": {"on_each_member's_sign": {"agree": 3, "disagree": 0}, "on_each_pair's_order": {"agree": 2, "disagree": 0, "too_close_to_tell": 1}, "mean_difference": -85.0, "mean_absolute_difference_as_percent_of_the_mean_size": 4.3, "mean_absolute_difference_in_changes_between_members_as_percent_of_their_mean_size": 6.0}}}]}